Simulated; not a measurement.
{"material": "Pd(001) on Ti-ended PbTiO₃(100) (tetragonal perovskite structure)", "family": "metal films on oxides and halides", "design": {"metal": "Pd(001)", "substrate": "PbTiO3(100):Ti"}, "interface": "Pd(001) on Ti-ended PbTiO₃(100) (tetragonal perovskite structure)", "metal_structure": "fcc", "model": "A clean film on a clean face, at 0 K. It is strained to a common cell with at least six of its atoms to a layer, and never to a smaller one or a multiple of that, even where the two lattices match, so it usually meets the face at many different sites. The work of adhesion is the work to part them, or twice the metal's surface energy if that is less. The contact angle follows from it by the Young–Dupré equation.", "method": "r²SCAN+rVV10 with PAW at 450 eV, in the DFT code. The learned potential PET-MAD searched for the face's reconstruction and the film's placing, and DFT relaxed the lowest that it found, with the ceramic's lower half held and the film's outer layers rigid. There is no dipole correction. Each material's crystal and surface energy, and an insulator's band edges, were calculated once beforehand, and aren't among this design's timed runs.", "check_against_measurements": {"summary": "The work of adhesion was compared with published wetting, mostly read at second hand (Harding 1970, Ogino 1973, Li 1992, Gladkikh 2015, and others). Nearly all is of liquid drops, whose works were divided by 0.78, the median ratio of the liquids' measured tensions to the calculated surface energies. On 46 pairs, changes were 0.73 J/m² off, against 0.84 for predicting none, but changes of substrate alone were no better than predicting none, and Fe, Co and Ni on silica came out about 1 J/m² too low. So the least change is supported only for a change of metal. A single contact angle, fitted to all pairs, does better, at 0.60. Pairs that reacted in the laboratory were left out, though some are allowed here, such as Ti on MgO. The angle was not scored, and the height and the barrier are unchecked. Three pairs that were found later, on Y₂O₃ and BaTiO₃, were missed by 0.4 to 0.6 J/m², and leave those figures nearly as they are. Only 16 of the listed crystals were compared, so the rest are unchecked, as are films of Sb, Bi and compounds.", "properties": {"work of adhesion": {"bar": "missed, with an error in a change of 0.73 J/m² where at most 0.45 was allowed, and 73% of signs right where 80% were needed", "least_change_taken_as_resolved": "0.8 J/m²"}}, "failed": {"a work of adhesion's change between two substrates": "an error in a change of 0.68 J/m², against a bar of 0.45 and 0.60 for predicting no change"}}, "warnings": ["This face's ending names its highest atoms, or an ionic crystal's highest cation, which needn't make up its whole outer plane.", "There is no Hubbard U, and no spin unless the metal is a magnet, so electrons that pass to the oxide's cations are poorly described.", "There is no spin–orbit coupling, which weakens the bonds of metallic bismuth, and lowers the conduction edge of a compound of lead or bismuth."], "caution": "Some of these results are doubtful; see the notes after them.", "work_of_adhesion_J_per_m2": 1.43, "work_to_part_J_per_m2": 1.43, "work_to_part_before_sides_relax_J_per_m2": 1.69, "work_to_part_by_PET_MAD_J_per_m2": 0.96, "given_back_as_sides_relax_J_per_m2": {"film": 0.09, "ceramic": 0.18}, "contact_angle_degrees": 109, "metal_surface_energy_J_per_m2": 2.1, "ceramic_surface_energy_mean_of_both_faces_J_per_m2": 1.07, "first_layer_above_highest_ceramic_atom_angstrom": 2.07, "first_layer_to_nearest_ceramic_atom": {"Pd–Ti": {"least_angstrom": 2.53, "mean_angstrom": 2.82, "film_atoms": 9, "film_atoms_near_the_least": 6, "near_means_within_angstrom": 0.35}, "Pd–O": {"least_angstrom": 2.12, "mean_angstrom": 2.43, "film_atoms": 9, "film_atoms_near_the_least": 6, "near_means_within_angstrom": 0.35}, "Pd–Pb": {"least_angstrom": 3.85, "mean_angstrom": 4.41, "film_atoms": 9, "film_atoms_near_the_least": 1, "near_means_within_angstrom": 0.35}}, "in_the_top_angstrom_of_a_cell_of_the_bare_face": "2 O and 1 Ti", "area_angstrom2": 65.3, "film_principal_strains": [0.0211, -0.0614], "angle_as_laid_between_film_shortest_in_plane_bond_and_face_shortest_repeat_degrees": 0.0, "k_mesh": [3, 3, 1], "electron_barrier_with_HSE06_edges_eV": 1.41, "ceramic_HSE06_gap_on_its_mesh_eV": 2.93, "barrier_range_over_the_middle_atoms_eV": 0.23, "barrier_definition": "The bulk's HSE06 conduction edge, lined up on the electrostatic potential at the slab's middle atoms, less the slab's r²SCAN+rVV10 Fermi level. The range is the span of those atoms' line-ups. That span is between single sites of a thin, relaxed slab, and isn't the mean's error. In 173 test designs the innermost atoms alone moved the mean by at most about 0.25 eV.", "bulk_HSE06_and_r2SCAN_edges_seconds_on_16_CPUs": 9, "crystals": ["PbTiO₃ is indexed in P4mm, with a = 3.874 Å, c = 4.215 Å, as DFT relaxed it. It started from the Crystallography Open Database's entry 2107521, which PET-MAD relaxed first."], "structure_relaxed_by_PET_MAD": {"cell_angstrom": [[7.749, 0.0, 0.0], [0.0, 8.43, 0.0], [0.0, 0.0, 29.024]], "elements": ["Ti", "Ti", "Ti", "Ti", "O", "O", "O", "O", "O", "O", "O", "O", "Pb", "Pb", "Pb", "Pb", "O", "O", "O", "O", "Ti", "Ti", "Ti", "Ti", "O", "O", "O", "O", "O", "O", "O", "O", "Pb", "Pb", "Pb", "Pb", "O", "O", "O", "O", "Ti", "Ti", "Ti", "Ti", "O", "O", "O", "O", "O", "O", "O", "O", "Pb", "Pb", "Pb", "Pb", "O", "O", "O", "O", "Pd", "Pd", "Pd", "Pd", "Pd", "Pd", "Pd", "Pd", "Pd", "Pd", "Pd", "Pd", "Pd", "Pd", "Pd", "Pd", "Pd", "Pd", "Pd", "Pd", "Pd", "Pd", "Pd", "Pd", "Pd", "Pd", "Pd", "Pd", "Pd", "Pd", "Pd", "Pd", "Pd", "Pd", "Pd", "Pd"], "positions_angstrom": [[1.924, 6.366, 15.177], [1.915, 2.413, 15.094], [5.866, 6.343, 15.092], [5.834, 2.351, 15.092], [1.798, 4.588, 15.201], [2.06, 0.609, 15.249], [5.991, 4.599, 14.955], [5.602, 0.553, 15.168], [7.738, 6.863, 15.318], [7.74, 2.469, 15.078], [3.887, 6.566, 15.223], [3.898, 2.8, 15.171], [0.032, 0.023, 13.4], [-0.007, 4.237, 13.123], [3.875, 0.063, 13.475], [3.913, 4.251, 13.18], [1.894, 6.795, 13.316], [1.998, 2.584, 13.193], [5.837, 6.848, 13.258], [5.764, 2.556, 13.172], [1.945, 6.514, 11.272], [1.949, 2.225, 11.247], [5.809, 6.529, 11.27], [5.806, 2.211, 11.243], [1.923, 4.746, 11.269], [1.947, 0.471, 11.269], [5.838, 4.751, 11.304], [5.794, 0.46, 11.243], [0.006, 6.876, 11.294], [0.004, 2.599, 11.262], [3.871, 6.825, 11.291], [3.877, 2.636, 11.225], [0.0, 8.407, 9.332], [0.0, 4.192, 9.332], [3.874, 8.407, 9.332], [3.874, 4.192, 9.332], [1.937, 6.824, 9.332], [1.937, 2.609, 9.332], [5.812, 6.824, 9.332], [5.812, 2.609, 9.332], [1.937, 6.447, 7.343], [1.937, 2.232, 7.343], [5.811, 6.447, 7.343], [5.811, 2.232, 7.343], [1.939, 4.669, 7.339], [1.939, 0.454, 7.339], [5.813, 4.669, 7.339], [5.813, 0.454, 7.339], [0.0, 6.845, 7.377], [0.0, 2.63, 7.377], [3.875, 6.845, 7.377], [3.875, 2.63, 7.377], [7.746, 8.214, 5.5], [7.746, 3.999, 5.5], [3.871, 8.214, 5.5], [3.871, 3.999, 5.5], [1.937, 6.834, 5.501], [1.937, 2.619, 5.501], [5.812, 6.834, 5.501], [5.812, 2.619, 5.501], [9.827, 9.647, 17.461], [9.667, 6.909, 17.655], [9.558, 12.524, 17.429], [7.085, 9.906, 17.533], [7.009, 7.091, 17.441], [6.826, 12.694, 17.48], [12.411, 8.737, 17.238], [12.14, 6.001, 17.302], [12.1, 11.5, 17.254], [10.893, 11.007, 19.56], [11.053, 8.226, 19.532], [10.879, 5.349, 19.574], [8.334, 11.201, 19.5], [8.436, 8.392, 19.554], [8.282, 5.53, 19.529], [5.725, 11.13, 19.536], [5.87, 8.29, 19.561], [5.701, 5.522, 19.547], [9.647, 9.695, 21.578], [9.647, 6.885, 21.578], [9.647, 12.505, 21.578], [7.064, 9.695, 21.578], [7.064, 6.885, 21.578], [7.064, 12.505, 21.578], [12.23, 9.695, 21.578], [12.23, 6.885, 21.578], [12.23, 12.505, 21.578], [10.939, 11.1, 23.524], [10.939, 8.29, 23.524], [10.939, 5.48, 23.524], [8.356, 11.1, 23.524], [8.356, 8.29, 23.524], [8.356, 5.48, 23.524], [5.773, 11.1, 23.524], [5.773, 8.29, 23.524], [5.773, 5.48, 23.524]]}, "structure_relaxed_by_DFT": {"cell_angstrom": [[7.749, 0.0, 0.0], [0.0, 8.43, 0.0], [0.0, 0.0, 29.024]], "elements": ["Ti", "Ti", "Ti", "Ti", "O", "O", "O", "O", "O", "O", "O", "O", "Pb", "Pb", "Pb", "Pb", "O", "O", "O", "O", "Ti", "Ti", "Ti", "Ti", "O", "O", "O", "O", "O", "O", "O", "O", "Pb", "Pb", "Pb", "Pb", "O", "O", "O", "O", "Ti", "Ti", "Ti", "Ti", "O", "O", "O", "O", "O", "O", "O", "O", "Pb", "Pb", "Pb", "Pb", "O", "O", "O", "O", "Pd", "Pd", "Pd", "Pd", "Pd", "Pd", "Pd", "Pd", "Pd", "Pd", "Pd", "Pd", "Pd", "Pd", "Pd", "Pd", "Pd", "Pd", "Pd", "Pd", "Pd", "Pd", "Pd", "Pd", "Pd", "Pd", "Pd", "Pd", "Pd", "Pd", "Pd", "Pd", "Pd", "Pd", "Pd", "Pd"], "positions_angstrom": [[1.928, 6.358, 15.139], [1.937, 2.379, 15.053], [5.872, 6.344, 15.05], [5.838, 2.314, 15.042], [1.775, 4.583, 15.152], [2.07, 0.578, 15.157], [6.02, 4.59, 14.978], [5.597, 0.516, 15.136], [7.742, 6.868, 15.291], [7.741, 2.424, 15.041], [3.887, 6.522, 15.148], [3.894, 2.779, 15.137], [0.048, 0.037, 13.403], [0.006, 4.227, 13.135], [3.868, 0.02, 13.377], [3.91, 4.254, 13.159], [1.884, 6.786, 13.278], [2.005, 2.587, 13.169], [5.86, 6.829, 13.226], [5.757, 2.557, 13.157], [1.94, 6.503, 11.252], [1.949, 2.219, 11.23], [5.825, 6.516, 11.25], [5.808, 2.206, 11.226], [1.931, 4.729, 11.261], [1.95, 0.458, 11.271], [5.835, 4.735, 11.29], [5.798, 0.448, 11.242], [0.008, 6.852, 11.263], [0.004, 2.579, 11.262], [3.872, 6.818, 11.294], [3.878, 2.616, 11.22], [0.0, 8.407, 9.332], [0.0, 4.192, 9.332], [3.874, 8.407, 9.332], [3.874, 4.192, 9.332], [1.937, 6.824, 9.332], [1.937, 2.609, 9.332], [5.812, 6.824, 9.332], [5.812, 2.609, 9.332], [1.937, 6.447, 7.343], [1.937, 2.232, 7.343], [5.811, 6.447, 7.343], [5.811, 2.232, 7.343], [1.939, 4.669, 7.339], [1.939, 0.454, 7.339], [5.813, 4.669, 7.339], [5.813, 0.454, 7.339], [0.0, 6.845, 7.377], [0.0, 2.63, 7.377], [3.875, 6.845, 7.377], [3.875, 2.63, 7.377], [7.746, 8.214, 5.5], [7.746, 3.999, 5.5], [3.871, 8.214, 5.5], [3.871, 3.999, 5.5], [1.937, 6.834, 5.501], [1.937, 2.619, 5.501], [5.812, 6.834, 5.501], [5.812, 2.619, 5.501], [9.756, 9.717, 17.436], [9.695, 6.967, 17.594], [9.616, 12.548, 17.365], [7.012, 9.878, 17.486], [7.006, 7.07, 17.395], [6.861, 12.652, 17.395], [12.317, 8.668, 17.161], [12.151, 5.932, 17.203], [12.141, 11.434, 17.187], [10.886, 11.11, 19.5], [10.997, 8.321, 19.479], [10.895, 5.435, 19.514], [8.319, 11.209, 19.428], [8.376, 8.394, 19.481], [8.296, 5.529, 19.441], [5.718, 11.181, 19.478], [5.809, 8.325, 19.49], [5.717, 5.554, 19.454], [9.629, 9.741, 21.478], [9.629, 6.931, 21.478], [9.629, 12.551, 21.478], [7.046, 9.741, 21.478], [7.046, 6.931, 21.478], [7.046, 12.551, 21.478], [12.212, 9.741, 21.478], [12.212, 6.931, 21.478], [12.212, 12.551, 21.478], [10.921, 11.146, 23.424], [10.921, 8.336, 23.424], [10.921, 5.526, 23.424], [8.338, 11.146, 23.424], [8.338, 8.336, 23.424], [8.338, 5.526, 23.424], [5.755, 11.146, 23.424], [5.755, 8.336, 23.424], [5.755, 5.526, 23.424]]}, "notes_on_the_results": {"warnings": ["The first layer's atoms have moved sideways against one another by 0.5 Å in rms, so that layer has turned or rearranged under the rest of the film, and the results are for that structure. In PET-MAD this placing takes 0.96 J/m² to part, against a median of 0.95 for all 16."]}, "run_times": ["search of a film's placings with PET-MAD (96 atoms): 73 s on 16 vCPUs (Intel Xeon).", "r²SCAN+rVV10 relaxation of a slab, 5 runs (36 to 96 atoms): 51 to 297 s each on 16 vCPUs (AMD EPYC, Intel Xeon).", "r²SCAN+rVV10 levels of a slab (96 atoms): 75 s on 16 vCPUs (AMD EPYC)."]}